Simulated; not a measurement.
{"formula": "Ca2MgPtO6", "space_group": "P2_1/c", "property": "magnetic moments under pressure", "method": {"name": "r²SCAN, from cells of slightly less and more volume with the shape and atoms relaxed, at 0 K", "program": "dft", "known_error": "In our tests of r²SCAN on three strongly magnetic metals, the net moment's fall with pressure was within 12% of the measured one in two of them, but three times too small in YFe₂, and in 29 crystals whose d ln m/d ln V was 1 or more, another meta-GGA found no magnetic order in half, and typically differed by a factor of two in the rest."}, "notes": ["The values leave out spin–orbit coupling.", "The remaining notes are on the crystal's structure and ground state.", "Without a U, r²SCAN can turn an insulating oxide or halide with moments into a metal.", "The magnetic orders were compared without spin–orbit coupling, which is strong on Pt, and can change which is lowest.", "r²SCAN can give a metal moments that are too large, or that the real one lacks, and can choose the wrong order."], "caution": "The crystal's structure or ground state is in some doubt; see the notes after the results.", "values": {"log_moment_slope_with_log_volume": 0.11, "hydrostatic_bulk_modulus_GPa": 145}, "structure": {"cell": {"a": 5.389, "b": 5.566, "c": 9.383, "beta": 125.02}, "sites": [["Ca", "4e", 0.262, 0.0571, 0.7483], ["Mg", "2a", 0, 0, 0], ["Pt", "2d", 0.5, 0, 0.5], ["O", "4e", 0.1639, 0.027, 0.2559], ["O", "4e", 0.2531, 0.6964, 0.0462], ["O", "4e", 0.3576, 0.2105, 0.0497]], "relaxed_in": "r²SCAN", "starting_structure": "a calculated one from the Alexandria database"}, "ground_state": {"method": "r²SCAN", "program": "dft", "energy_above_hull_meV_per_atom": 51, "magnetic_order": "ferromagnetic"}, "notes_on_the_results": {"notes": ["With 2% less and more volume (steps of 0.02 in ln V), and the shape and atoms relaxed, in the same magnetic order, the pressure changes by +3.02 and −2.76 GPa, which is a bulk modulus of 145 GPa. Each 1% of volume changes a by 0.35%, b by 0.33% and c by 0.32%, and the angles too.", "The integral of the spin density's size, which is 0.21 μB per atom, changes by −0.28% when squeezed and by +0.16% when stretched, so d ln m/d ln V is 0.11. The net moment changes by −0.004 and +0.002 μB per formula unit.", "The remaining notes are on the crystal's structure and ground state.", "By the formula's charges, its Pt has four 5d electrons, and in an octahedron spin–orbit coupling usually leaves such an ion with no moment (J = 0). So the real crystal may well have no moments on Pt, and no order of them. In our tests K₂OsBr₆ and Ba₂YIrO₆ kept their moments even with the coupling, though both are really non-magnetic (Warzanowski et al., doi:10.1103/PhysRevB.108.125120, 2023; and Hammerath et al., arXiv:1707.06027, 2017).", "Spin–orbit coupling takes the ground state's largest spin moment from 0.57 to 0.39 μB."]}, "run_times": {"this_property": ["r²SCAN relaxation in a fixed cell, 7 runs (20 atoms, 378 k-points, spin-polarised): from 39 s (2 steps) to 74 s (4 steps) on 16 vCPUs (AMD EPYC), summing to 6.7 min."]}}